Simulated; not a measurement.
{"formula": "CaCl2·2H2O", "space_group": "Pbcn", "property": "lattice thermal conductivity", "of": {"temperature_K": 300}, "method": {"name": "the phonons' Boltzmann equation with three-phonon, four-phonon and isotope scattering, and wave-like tunnelling between branches, on forces from r²SCAN+rVV10", "program": "The DFT code, phono3py 4.13 and FourPhonon 1.3, with our own scripts for the force constants", "known_error": "In our tests near 300 K, some in PBEsol, crystals that were too anharmonic for this method or had imaginary modes came out at 0.3 to 4 times the measured value."}, "notes": ["Wavevectors q are in the reciprocal axes of the conventional cell.", "The remaining notes are on the crystal's structure and ground state.", "A real form can lie above another if it is made at high pressure or temperature. DFT can also misrank two forms, as r²SCAN puts rutile above anatase, and hcp Co above bcc.", "The gap in r²SCAN+rVV10 is typically 20 to 30% too narrow, by our tests."], "caution": "Some of these results are doubtful; see the notes after them.", "structure": {"cell": {"a": 5.85, "b": 7.326, "c": 11.83}, "sites": [["Ca", "4c", 0, 0.2389, 0.25], ["O", "8d", 0.2258, 0.2809, 0.611], ["H", "8d", 0.0795, 0.2172, 0.6123], ["H", "8d", 0.2695, 0.1508, 0.0405], ["Cl", "8d", 0.218, 0.0337, 0.8693]], "relaxed_in": "r²SCAN+rVV10", "starting_structure": "a measured one from the Crystallography Open Database"}, "values": {"conductivity_W_per_m_K": null}, "ground_state": {"method": "r²SCAN+rVV10", "program": "dft", "energy_above_hull_meV_per_atom": 18, "magnetic_order": "none"}, "notes_on_the_results": {"notes": ["The conductivity isn't settled, since the calculation gives its phonons a mean width of 37.0% of their frequencies, counting none as over 100%, which is too wide for the method, whose limit is 8%. That width may be the method's error, since the crystal has stiff bonds, with phonons up to 3647 cm⁻¹, and where such bonds swing, as in a molecular ion, this method can overstate four-phonon scattering. Without four-phonon scattering, whose calculated rates are unsure once they are so high, the mean width would be 5.0%. The fitted force constants give no imaginary phonon.", "Much of the heat would pass by tunnelling between modes, which this method overestimates in a crystal of weakly bound layers, chains or molecules. The solution itself came to 1.93 W/(m K), as a mean over directions. That and the figures below may be far off, and count as no values. In our tests, crystals that were too anharmonic mostly came out at 0.4 to 0.9 times their measured conductivities, but CuI at 4 times. The force constants were fitted to the forces in 40 randomly displaced supercells, with Born charges found by perturbation theory with r²SCAN.", "By direction, the solution came to 2.22 W/(m K) along a, 1.58 along b and 1.99 along c. The lowest isn't settled, since much of it is tunnelling between modes, which this method overestimates across weakly bound layers or chains.", "The heat capacity is 1.94 MJ/(m³ K). In displacements as large as classical thermal motion's, the cubic forces are 22% of the harmonic ones. The strongest bonds set that figure, which says little of a loosely held atom. Over all the modes, most of which carry little heat, the phonons' widths are on average 37.0% of their frequencies, and would be 5.0% without four-phonon scattering. Four-phonon collisions make 63% of the scattering of those that carry the heat.", "Half of the heat is carried by phonons below 41 cm⁻¹, and nine tenths below 175, in a spectrum that reaches 3647 and whose widest gap runs from 1636 to 3523. Half is carried by free paths of over 1.7 nm, in modes that hold 1.1% of the heat capacity. Half is carried by phonons that are faster than 1.7 km/s, and half by those that live longer than 0.87 ps. These medians follow whichever modes still carry the heat, so more scattering can raise them.", "By frequency, in steps of 25 cm⁻¹ from zero, the shares of the heat are 24, 35, 9, 5, 5, 4, 7, 3, 1 and 4%, with 2% above 250. By branch, counted from the lowest at each wavevector, the first 6 carry 25, 20, 9, 6, 3 and 1%, and the other 102 together 36%.", "These are the 8 modes with the largest shares of the heat on this mesh of 147 wavevectors, each with its number of equivalent wavevectors, its frequency, speed and lifetime, and their joint share: branch 1 at q = (1/7, 0, 0), ×2, 12 cm⁻¹, 1.7 km/s, 11 ps, 4.2%; branch 2 at q = (0, 1/7, 0), ×2, 19 cm⁻¹, 2.8 km/s, 5.1 ps, 3.6%; branch 1 at q = (0, 1/7, 0), ×2, 14 cm⁻¹, 2.1 km/s, 8.8 ps, 3.6%; branch 2 at q = (1/7, 0, 0), ×2, 24 cm⁻¹, 2.9 km/s, 3.1 ps, 3.1%; branch 3 at q = (0, 1/7, 0), ×2, 22 cm⁻¹, 3.5 km/s, 2.2 ps, 2.4%; branch 3 at q = (1/7, 0, 0), ×2, 33 cm⁻¹, 3.7 km/s, 1.4 ps, 2.4%; branch 1 at q = (1/7, 0, 1/3), ×4, 30 cm⁻¹, 2.4 km/s, 1.5 ps, 2.1%; branch 1 at q = (0, 1/7, 1/3), ×4, 22 cm⁻¹, 2.4 km/s, 1.5 ps, 2.0%. The modes nearest Γ also stand for the longer waves that the mesh misses, so their shares, and those of the lowest frequencies, depend on the mesh. The four-phonon rates are sampled at random, so the lifetime and share of a mode that is scattered mostly that way can be far off.", "It would be 24% higher without four-phonon scattering, the same with one isotope of each element, and the same by relaxation times. Tunnelling between modes gives 91% of it, or 1.8 W/(m K), which is left out of the shares of the heat above. In grains of 100 nm, whose walls scatter every phonon, it is 1.93 W/(m K), or 100% as much. That includes 1.8 W/(m K) of tunnelling, which was calculated again with the walls' scattering added to the modes' widths. Of the heat in those grains, tunnelling aside, half is carried below 43 cm⁻¹ and nine tenths below 176, and the lowest three branches carry 53%. Tunnelling isn't calculated again for the mean values without four-phonon scattering and with one isotope of each element, but is held at 1.8 W/(m K).", "By the fitted force constants, the lowest optical mode at Γ is 25 cm⁻¹, moving the atoms mostly along a, with 46% of its kinetic energy on Cl, 29% on Ca and 23% on O; and the lowest mode of the waves that double the cell, at q = (0, 0, 1/2), is 18 cm⁻¹, moving the atoms mostly along a, with 47% of its kinetic energy on Cl, 28% on Ca and 22% on O. Under 40 cm⁻¹ the fit can be off by tens of cm⁻¹, and can hide a weak instability. A mode can be low because its atoms are heavy, so these shares needn't show which atom is held most loosely.", "At 300 K its phonons are strongly damped. Heat then also shifts their frequencies, which is left out, and can change the value by a third or more. The widths and the four-phonon share may be too high, and the conductivity too low, since the crystal has stiff bonds, with phonons up to 3647 cm⁻¹, and where such bonds swing, as in a molecular ion, this method can overstate four-phonon scattering. Hydrogen's zero-point motion is large, and its effect on the force constants is left out. In our test, r²SCAN gave LiH 1.5 times its measured conductivity, and NaH 3 times a pressed pellet's.", "In its harmonic spectrum, by frozen waves, a mode at Γ or on the zone's boundary is too soft, beside the calculation's noise, to be sure of its frequency or that it's real.", "The remaining notes are on the crystal's structure and ground state.", "The crystal lies 18 meV per atom above another structure of this formula, one built by analogy with a form of SrO₂H₄Cl₂, in space group C2/c."]}, "run_times": {"this_property": ["Drawing of randomly displaced supercells: 3 s on 4 vCPUs (AMD EPYC).", "r²SCAN+rVV10 single point, 44 runs: from 7 s (108 atoms, 2 k-points) to 55 s (180 atoms, 6 k-points) on 16 vCPUs (AMD EPYC), summing to 11 min.", "r²SCAN DFPT permittivity and Born charges with their ground state (36 atoms, 16 k-points, further k-points of its own for the field's response): 14 s on 16 vCPUs (AMD EPYC).", "phono3py and FourPhonon, phonon Boltzmann transport with three-phonon scattering and randomly sampled four-phonon processes, after a fit of force constants to given forces (36 atoms, 147 three-phonon q-points): 4.8 min on 16 vCPUs (AMD EPYC).", "Together these used 4.2 vCPU-hours."]}}